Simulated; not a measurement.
{"formula": "K3Ba2NpO6", "space_group": "C2/m", "property": "refractive index and optical absorption", "method": {"name": "r²SCAN by independent particles, moved to HSE06's gap, without excitons, local fields, phonons or spin–orbit coupling", "program": "dft", "known_error": "We have no test on magnets, and in our tests on 54 other crystals with direct gaps over 1.2 eV, it missed the refractive index measured below the gap by 3% on average."}, "notes": ["Spin–orbit coupling, which is left out, splits a partly filled f shell, and may change the gap and this spectrum markedly.", "The onsets share the error of HSE06's gap. We have no test on such magnets, and in our tests on four magnetic dioxides of actinides HSE06 missed the measured gap by 0.3 eV on average.", "Coordinates of k are in the reciprocal axes of the conventional cell.", "The remaining notes are on the crystal's structure and ground state.", "A partly filled 5f shell has several states in r²SCAN, and a calculation can end in one that is up to 0.1 eV per atom above the lowest, with another gap and another ranking of the magnetic orders.", "The ground state's moments on neptunium are the spins alone, without the orbital moments that spin–orbit coupling brings. The real moments on neptunium, and their order, may be quite different, or they may vanish.", "r²SCAN puts the filled 5f levels of neptunium too high and the empty ones too low, so the real gap may be much wider than r²SCAN's, as it was by 1.5 to 2 eV in our tests of three dioxides.", "With spin–orbit coupling a gap in r²SCAN is usually too narrow, so it needn't be nearer the real one than the gap without.", "r²SCAN can choose the wrong magnetic order, or give one to a crystal that really has none."], "caution": "Some of these results are doubtful; see the notes after them.", "structure": {"cell": {"a": 6.575, "b": 11.383, "c": 6.537, "beta": 109.59}, "sites": [["K", "2a", 0, 0, 0], ["K", "4g", 0, 0.3421, 0], ["Ba", "4h", 0, 0.1673, 0.5], ["Np", "2d", 0, 0.5, 0.5], ["O", "4i", 0.2869, 0, 0.692], ["O", "8j", 0.2048, 0.3629, 0.6981]], "relaxed_in": "r²SCAN", "starting_structure": "a calculated one from the Alexandria database"}, "values": {"refractive_index_at_long_wavelengths": 1.8, "electronic_permittivity": 3.23, "refractive_index_at_589_nm": 1.83, "refractive_index_at_589_nm_by_polarisation": {"perpendicular to the ab plane": 1.79, "along a": 1.84, "along b": 1.86}, "birefringence_at_long_wavelengths": 0.06, "birefringence_at_589_nm": 0.067, "abbe_number": 33, "onset_of_direct_absorption_at_1_per_μm_eV": 3.17, "onset_above_band_gap_eV": 0.08, "onset_of_direct_absorption_at_10_per_μm_eV": 5.43, "direct_absorption_at_589_nm_per_μm": 0, "efficiency_of_an_ideal_solar_cell_0.5_μm_thick_by_direct_absorption_percent": 1.7}, "ground_state": {"method": "r²SCAN", "program": "dft", "energy_above_hull_meV_per_atom": 0, "magnetic_order": "ferromagnetic", "kind_of_order_is_decided_in_this_method": false}, "notes_on_the_results": {"notes": ["Every transition is moved up by 1.95 eV, which makes the least direct gap 3.16 eV, as in HSE06. The band gap in HSE06 is 3.09 eV, and without phonons nothing is absorbed between the two.", "The transition across r²SCAN's least direct gap, at the zone-boundary point k = (0, 1, 0), is forbidden or nearly so: its Kane energy 2|p|²/m is under 0.01 eV. No transition at that point up to 3.0 eV higher has a mean Kane energy of 1 eV.", "Some polarisation reaches 1 per μm at 3.16 eV, and at 3.29 eV all of them do, a spread of 0.12 eV. The first polarisation lies along b and the last at 39° from c, 90° apart.", "Up to 10 eV, the mean ε₂, smoothed by 0.1 eV, has a peak of 3.8 at 7.6 eV.", "Sunlight (AM1.5G) offers 1.4 mA/cm² above the band gap of 3.09 eV, of which a film 500 nm thick on a mirror, with no reflection at its front, absorbs 0.7 by direct transitions. With only the radiative loss of a perfect absorber with that gap, a film's efficiency would be 1.7%. That is as uncertain as the absorption near the edge.", "The shift exceeds the gap that it corrects, so the strength of the absorption near the edge is uncertain. Where that absorption is strong, the index is uncertain too, even at long wavelengths. In a magnet one shift for all transitions is crude, and those within an ion's own shell, which colour many such crystals, are missing. With Np, spin–orbit coupling could lower the edge by anything from almost nothing to about 1.2 eV, and no value from this spectrum is corrected for that. If p, d or f levels of Np form a band edge, spin–orbit coupling mixes them, which can brighten a weak or forbidden transition, though not one that parity forbids, and can shrink the spread between polarisations. r²SCAN misplaces the f levels of Np, so the transitions from or to them are unreliable.", "The remaining notes are on the crystal's structure and ground state.", "The magnetic order is undecided, since the lowest states are too close to rank with confidence."]}, "run_times": {"this_property": ["HSE06 single point with band energies, 2 runs (12 atoms, 36 k-points, bands at 5 k-points, spin-polarised): 3.6 to 4.1 min each on 16 vCPUs (AMD EPYC).", "PBEsol+U single point, 2 runs (12 atoms, 18 k-points, spin-polarised): 9 to 10 s each on 4 vCPUs (AMD EPYC).", "PBEsol+U search for the lowest filling of the orbitals (12 atoms, 18 k-points, spin-polarised, light settings): 24 s on 4 vCPUs (AMD EPYC).", "r²SCAN single point with independent-particle optics, 2 runs (12 atoms, 192 k-points, spin-polarised): 26 s (1 k-point for the optics, 40 empty bands) and 6.2 min (68 empty bands, k·p interpolation between the k-points) on 16 vCPUs (AMD EPYC).", "Together these used 3.9 vCPU-hours."]}}